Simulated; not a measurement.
{"formula": "RbKNa2Li12Si4O16", "space_group": "I4/m", "property": "spin–orbit splittings at the band edges", "method": {"name": "r²SCAN with spin–orbit coupling", "program": "dft", "known_error": "In our tests on 11 semiconductors with no atom heavier than tellurium, r²SCAN's split-off energies were typically 5% under the measured ones (in Carrier and Wei, arXiv:cond-mat/0403409), while its gaps are usually too narrow, and its spin splittings have had only one test against measurement (Sakano et al., arXiv:1205.3005)."}, "notes": ["The bands, and so the gap, were made self-consistent with spin–orbit coupling, with no atom moved.", "The crystal has an inversion, which with time reversal keeps every level twofold, so no band's spins are split.", "Coordinates of k are in the reciprocal axes of the conventional cell.", "The remaining notes are on the crystal's structure and ground state.", "The gap in r²SCAN is typically 20 to 30% too narrow, by our tests."], "structure": {"cell": {"a": 10.96, "c": 6.287}, "sites": [["Rb", "2a", 0, 0, 0], ["K", "2b", 0, 0, 0.5], ["Na", "4d", 0, 0.5, 0.25], ["Li", "8h", 0.0744, 0.2879, 0], ["Li", "16i", 0.11, 0.7614, 0.2564], ["Si", "8h", 0.2165, 0.577, 0], ["O", "8h", 0.1015, 0.6715, 0], ["O", "8h", 0.1626, 0.4368, 0], ["O", "16i", 0.0905, 0.202, 0.2822]], "relaxed_in": "r²SCAN", "starting_structure": "a calculated one from the Open Quantum Materials Database"}, "values": {"r²SCAN_gap_without_the_coupling_eV": 5.67, "r²SCAN_gap_with_the_coupling_eV": 5.67, "valence_top_at": "near k = (0, 0, 0.33)", "conduction_bottom_at": "Γ", "valence_spin_splitting_meV": 0, "valence_spin_splitting_coefficient_α_eV_Å": 0, "conduction_spin_splitting_meV": 0, "conduction_spin_splitting_coefficient_α_eV_Å": 0}, "ground_state": {"method": "r²SCAN", "program": "dft", "energy_above_hull_meV_per_atom": 0, "magnetic_order": "none"}, "notes_on_the_results": {"notes": ["Without the coupling, neither edge is a threefold level that lies clear of the other bands, so no split-off energy is given."]}, "run_times": {"this_property": ["r²SCAN+SOC single point with band energies (36 atoms, 32 k-points, with a search for the band edges over many further k-points): 21 s on 16 vCPUs (Intel Xeon)."]}}